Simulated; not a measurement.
{"formula": "YAgF4", "space_group": "P4/mmm", "property": "phonon spectrum", "method": {"name": "harmonic phonons by finite displacements in r²SCAN", "program": "Our DFT code for the forces and phonopy 4.13 for the interpolation, with our own scripts for the force constants and sums", "known_error": "In our tests of r²SCAN, 11 of 136 crystals with a measured structure had an imaginary mode, and in 7 crystals whose lowest mode was at 20i to 73i cm⁻¹, VASP's lay within 9 cm⁻¹ of it."}, "notes": ["The force constants are from frozen waves at 10 distinct wavevectors, on a superlattice that is at least 15 Å across.", "The LO–TO splitting is from Born charges and ε∞ found by perturbation theory in our DFT code with r²SCAN.", "The optical frequencies at Γ are without the shift of the longitudinal modes.", "The zone's boundary is listed only where a wave doubles the cell.", "The dispersion's lines are in the reciprocal axes of the conventional cell, and run from Γ up to the wave that doubles the primitive cell. A point with * is interpolated, which is least sure for the lowest branches, and can make a real mode imaginary. At ζ = 0 the longitudinal modes have their shift for that direction.", "A negative frequency is an imaginary one.", "The remaining notes are on the crystal's structure and ground state.", "r²SCAN puts Cu's and Ag's filled d levels too high, so such a compound's gap is typically 1 to 2 eV too narrow, and can close."], "caution": "Some of these results are doubtful; see the notes after them.", "values": {"has_imaginary_modes": true, "most_imaginary_frequency_cm-1": -63, "most_imaginary_at": "M", "highest_frequency_cm-1": 453, "optical_frequencies_at_gamma_cm-1": [85, 85, 144, 144, 151, 152, 211, 211, 303, 333, 333, 338, 338, 338, 420], "highest_longitudinal_frequency_at_gamma_cm-1": 442, "frequencies_at_zone_boundary_cm-1": {"M": [-63, 75, 75, 98, 101, 130, 174, 192, 192, 240, 240, 248, 297, 346, 352, 354, 354, 453], "A": [-57, 87, 87, 97, 100, 134, 176, 226, 226, 234, 234, 247, 318, 328, 337, 337, 355, 450], "R": [31, 62, 94, 101, 124, 200, 209, 209, 227, 261, 292, 296, 297, 303, 319, 344, 346, 410], "Z": [48, 48, 58, 58, 119, 130, 158, 164, 164, 202, 202, 327, 327, 337, 343, 343, 422, 441], "X": [64, 74, 89, 102, 107, 188, 197, 206, 230, 237, 243, 287, 304, 307, 318, 363, 383, 413]}, "dispersion_cm-1": {"(ζ, 0, 0)": {"ζ = 0": [0, 0, 0, 85, 87, 144, 144, 151, 152, 211, 298, 303, 333, 338, 338, 338, 420, 436], "ζ = 1/8*": [21, 29, 52, 86, 106, 143, 150, 153, 161, 214, 296, 298, 330, 335, 336, 340, 415, 435], "ζ = 1/4*": [43, 52, 75, 90, 133, 154, 165, 166, 183, 223, 278, 300, 321, 322, 329, 347, 403, 429], "ζ = 3/8*": [62, 63, 85, 98, 117, 181, 186, 192, 208, 236, 256, 300, 304, 311, 321, 356, 390, 419], "ζ = 1/2": [64, 74, 89, 102, 107, 188, 197, 206, 230, 237, 243, 287, 304, 307, 318, 363, 383, 413]}, "(ζ, ζ, 0)": {"ζ = 0": [0, 0, 0, 85, 87, 144, 144, 151, 152, 211, 298, 303, 333, 338, 338, 338, 420, 436], "ζ = 1/8*": [31, 36, 66, 103, 111, 133, 143, 158, 182, 210, 289, 307, 319, 322, 341, 341, 410, 440], "ζ = 1/4": [58, 67, 76, 103, 131, 135, 173, 178, 212, 232, 264, 273, 288, 323, 343, 346, 389, 445], "ζ = 3/8*": [41, 70, 76, 96, 121, 127, 185, 209, 212, 223, 225, 263, 285, 336, 348, 351, 368, 451], "ζ = 1/2": [-63, 75, 75, 98, 101, 130, 174, 192, 192, 240, 240, 248, 297, 346, 352, 354, 354, 453]}, "(0, 0, ζ)": {"ζ = 0": [0, 0, 0, 85, 85, 144, 144, 152, 174, 211, 211, 333, 333, 338, 338, 338, 420, 442], "ζ = 1/8*": [14, 14, 35, 82, 82, 147, 147, 153, 171, 210, 210, 332, 332, 338, 339, 339, 421, 442], "ζ = 1/4*": [28, 28, 68, 75, 75, 154, 154, 155, 161, 207, 207, 330, 330, 337, 341, 341, 421, 442], "ζ = 3/8*": [40, 40, 65, 65, 97, 146, 158, 161, 161, 204, 204, 328, 328, 337, 342, 342, 421, 441], "ζ = 1/2": [48, 48, 58, 58, 119, 130, 158, 164, 164, 202, 202, 327, 327, 337, 343, 343, 422, 441]}}, "density_of_states": {"bin_width_cm-1": 25, "percent_of_modes": [0, 2, 9, 8, 6, 7, 5, 6, 8, 7, 4, 6, 8, 12, 4, 2, 2, 4, 0], "percent_imaginary": 0.3}, "mean_frequency_cm-1": null, "zero_point_energy_meV_per_atom": null, "vibrational_entropy_J_per_K_mol_atoms": null, "isochoric_heat_capacity_J_per_K_mol_atoms": null}, "structure": {"cell": {"a": 3.817, "c": 5.851}, "sites": [["Ag", "1a", 0, 0, 0], ["Y", "1d", 0.5, 0.5, 0.5], ["F", "4i", 0, 0.5, 0.2852]], "relaxed_in": "r²SCAN", "starting_structure": "a calculated one, made by putting other elements into a structure from the Materials Project or the Crystallography Open Database and relaxing it with the learned potential PET-OMat"}, "ground_state": {"method": "r²SCAN", "program": "our DFT code", "energy_above_hull_meV_per_atom": 43, "magnetic_order": "none"}, "notes_on_the_results": {"notes": ["There are imaginary modes at 2 of the 10 wavevectors that were calculated. The lowest calculated mode is 63i cm⁻¹ at M. It has 100% of its kinetic energy on F, and moves the atoms mostly perpendicular to c. F moves furthest. So the crystal would distort at 0 K, unless zero-point motion prevents it. Heat can make such a structure stable, which harmonic phonons can't show.", "The sums over the modes don't count as values, since they need every mode to be real. With every imaginary mode, which is 0.3% of all, taken as a real one of the same size, the sums over the zone give a mean frequency of 225 cm⁻¹, a zero-point energy of 41.8 meV per atom, and at 298 K an entropy of 28.5 and a heat capacity of 22.2 J/(K·mol of atoms).", "The remaining notes are on the crystal's structure and ground state.", "The crystal lies 43 meV per atom above another structure of this formula, one built by analogy with a form of KGdF₄, in space group Pnma."]}, "run_times": {"this_property": ["Our DFT code, r²SCAN single point, 20 runs: from 11 s (6 atoms, 256 k-points) to 35 s (12 atoms, 128 k-points) on 4 vCPUs (AMD EPYC), summing to 8.9 min.", "Our DFT code, r²SCAN single point, 17 runs (24 atoms, 64 k-points): 14 to 20 s each on 16 vCPUs (AMD EPYC), summing to 4.6 min.", "Our DFT code, r²SCAN DFPT permittivity and Born charges with their ground state (6 atoms, 100 k-points, further k-points of its own for the field's response): 23 s on 4 vCPUs (AMD EPYC).", "phonopy, phonon spectrum and thermal properties from given force constants (6 atoms): 2 s on 4 vCPUs (AMD EPYC).", "phonopy, phonon density of states from given force constants (6 atoms): 2 s on 4 vCPUs (AMD EPYC).", "phonopy, phonon dispersion from given force constants (6 atoms): 1 s on 4 vCPUs (AMD EPYC).", "Together these used 1.8 vCPU-hours."]}}